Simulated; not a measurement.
{"formula": "PbNb(PO4)2", "space_group": "C2/m", "property": "orbital make-up of the electronic states", "method": {"name": "r²SCAN, with Löwdin's projections of the states", "program": "our DFT code", "known_error": "In our tests on 61 crystals, our DFT code and VASP agreed within 0.05 eV on a centre and 1 point on a share nine times in ten, but another choice of orbitals often changes a share by 10 to 60% of itself, and typically moves a centre by 0.1 eV, or by 0.3 for an early metal's d and 0.7 for a metal's p."}, "notes": ["Our DFT code projects the states on free atoms' orbitals, made orthogonal by Löwdin's method, and our own script averages over energy, so counts and shares are approximate.", "A shell's centre is the mean energy of the middle 80% of its filled states, over all its element's atoms, and its marks are the means around their 10% and 90% points. Its count includes its share of the bonds, so a formally empty shell has one too.", "What a shell has below the lowest energy that is counted, as in the 2s bands of N, O and F, is left out, so its count can be short.", "Energies are from the valence-band top, and states are counted down to −12 eV, or −17 for Pb 6s. A shell may have gaps between its marks, so its centre is a mean and needn't be a level. Weight in a distant band can pull a mark far out, and the centre too.", "The shares of the highest filled and the lowest empty state are means over any states that are degenerate with them. Those within 0.3 eV can differ, since a flatter band nearby can outweigh that state.", "The rest of the states lies in shells that aren't named, such as most elements' outer s, or in no orbital, as between the atoms. Most metals' empty p shells aren't projected on, so their neighbours' counts and shares take in part of that weight.", "These states are calculated without spin–orbit coupling, which would split Pb 6p.", "The remaining notes are on the crystal's structure and ground state.", "r²SCAN can choose the wrong magnetic order, or give one to a crystal that really has none."], "caution": "The crystal's structure or ground state is in some doubt; see the notes after the results.", "structure": {"cell": {"a": 8.277, "b": 5.295, "c": 7.622, "beta": 93.65}, "sites": [["Pb", "2a", 0, 0, 0], ["Nb", "2c", 0, 0, 0.5], ["P", "4i", 0.3634, 0, 0.7265], ["O", "4i", 0.2301, 0, 0.5735], ["O", "4i", 0.299, 0, 0.9067], ["O", "8j", 0.034, 0.2594, 0.2983]], "relaxed_in": "r²SCAN", "starting_structure": "a calculated one from the Alexandria database"}, "values": {"filled_shells": {"Pb 6s": {"electrons_per_atom": 1.9, "centre_eV": -7.64, "lower_mark_eV": -9.9, "upper_mark_eV": -3.5}, "Pb 6p": {"electrons_per_atom": 0.7, "centre_eV": -6.03, "lower_mark_eV": -8.7, "upper_mark_eV": -3.5}, "Nb 4d": {"electrons_per_atom": 2.8, "centre_eV": -5.15, "lower_mark_eV": -10.1, "upper_mark_eV": 0.0}, "P 3p": {"electrons_per_atom": 1.0, "centre_eV": -7.91, "lower_mark_eV": -9.4, "upper_mark_eV": -5.1}, "O 2p": {"electrons_per_atom": 5.0, "centre_eV": -5.71, "lower_mark_eV": -9.3, "upper_mark_eV": -3.4}}, "shares_within_0.3_eV_of_the_valence_band_top_percent": {"Nb 4d": 76, "O 2p": 16, "Pb 6p": 3, "P 3p": 1, "the rest": 3}, "shares_within_0.3_eV_of_the_conduction_band_bottom_percent": {"Nb 4d": 74, "O 2p": 18, "P 3p": 3, "Pb 6p": 1, "the rest": 5}, "shares_of_the_highest_filled_state_percent": {"Nb 4d": 75, "O 2p": 17, "Pb 6p": 3, "P 3p": 1, "the rest": 3}, "shares_of_the_lowest_empty_state_percent": {"Nb 4d": 72, "O 2p": 14, "P 3p": 4, "Pb 6p": 2, "the rest": 8}}, "ground_state": {"method": "r²SCAN", "program": "our DFT code", "energy_above_hull_meV_per_atom": 36, "magnetic_order": "antiferromagnetic"}, "notes_on_the_results": {"notes": ["The remaining notes are on the crystal's structure and ground state.", "Without a U, the gap in r²SCAN of a compound with moments on an open d shell can be several times too narrow."]}, "run_times": {"this_property": ["Our DFT code, r²SCAN single point with density of states (24 atoms, 96 k-points, 672-point k-mesh for the density of states, spin-polarised): 5.3 min on 16 vCPUs (Intel Xeon)."]}}